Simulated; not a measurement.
{"formula": "TiRu5Ga4", "space_group": "P4/mmm", "property": "electric field gradients and quadrupole couplings", "method": {"name": "r²SCAN", "program": "dft", "known_error": "In our tests on 74 crystals, none a known magnet or with a U, 83 quadrupole couplings lay typically 10% from the measured ones, but small ones can be far off, and in four salts with nearly degenerate d orbitals Fe's Mössbauer splittings were mostly 1.6 to 3 times too large."}, "notes": ["The gradients are for atoms at rest. Vzz is the tensor's principal value of largest size. A coupling is the size of eQVzz/h, for the isotope's tabulated quadrupole moment Q (Stone, IAEA, INDC(NDS)-0833, 2021). A site's number counts its element's sites in the structure's order.", "The gradients are those of the magnetic state, whose order, uneven filling of the orbitals or slight distortion can give a site a gradient or an asymmetry that the structure's symmetry forbids. Where it makes a site's atoms differ, the largest is given. An NQR line leaves out the hyperfine field of that order, which would split it."], "caution": "Some of these results are doubtful; see the notes after them.", "values": {"sites": {"Ti": {"Vzz_1e21_V_per_m2": 0.9, "asymmetry": 0.0, "isotope": "49Ti", "quadrupole_coupling_size_MHz": 5.38, "highest_NQR_line_MHz": 1.15}, "Ru1": {"Vzz_1e21_V_per_m2": -1.27, "asymmetry": 0.0, "isotope": "101Ru", "quadrupole_coupling_size_MHz": 14.1, "highest_NQR_line_MHz": 4.23}, "Ru2": {"Vzz_1e21_V_per_m2": -1.5, "asymmetry": 0.0, "isotope": "101Ru", "quadrupole_coupling_size_MHz": 16.7, "highest_NQR_line_MHz": 5.0}, "Ru3": {"Vzz_1e21_V_per_m2": -1.24, "asymmetry": 0.0, "isotope": "101Ru", "quadrupole_coupling_size_MHz": 13.8, "highest_NQR_line_MHz": 4.13}, "Ga1": {"Vzz_1e21_V_per_m2": -1.21, "asymmetry": 0.0, "Vzz_axis": "along c", "isotope": "69Ga", "quadrupole_coupling_size_MHz": 4.99, "highest_NQR_line_MHz": 2.49}, "Ga2": {"Vzz_1e21_V_per_m2": 0.0}}}, "structure": {"cell": {"a": 3.026, "c": 14.93}, "sites": [["Ti", "1a", 0, 0, 0], ["Ru", "1d", 0.5, 0.5, 0.5], ["Ru", "2h", 0.5, 0.5, 0.1015], ["Ru", "2h", 0.5, 0.5, 0.3002], ["Ga", "2g", 0, 0, 0.2011], ["Ga", "2g", 0, 0, 0.3999]], "relaxed_in": "r²SCAN", "starting_structure": "a calculated one from the Alexandria database"}, "ground_state": {"method": "r²SCAN", "program": "dft", "energy_above_hull_meV_per_atom": 40, "magnetic_order": "ferromagnetic", "kind_of_order_is_decided_in_this_method": false}, "notes_on_the_results": {"notes": ["By Löwdin's projections, Ga1's p orbital along the axis of Vzz holds 0.79 electrons, and the two across it 0.73 each on average. These counts move charge from anions to cations, so they compare only between sites with like neighbours, and to about 0.03 electron. In our tests an imbalance of under 0.2 electron followed the gradient poorly.", "At Ga2, Vzz is under 0.005 in size, and is counted as zero.", "At Ti, Ru1, Ru2 and Ru3, a coarser mesh of k-points may change the gradient by up to a quarter, or by 0.04 × 10²¹ V/m² where it is small.", "The remaining notes are on the crystal's structure and ground state.", "The magnetic order is undecided, since the lowest states are too close to rank with confidence. DFT often gives a metal weak moments that the real one lacks, so this one's may not be real."]}, "run_times": {"this_property": ["r²SCAN single point with electric field gradients, 2 runs (10 atoms, spin-polarised): 56 s (1,350 k-points) and 78 s (2,888 k-points) on 16 vCPUs (AMD EPYC).", "r²SCAN single point (10 atoms, 676 k-points, spin-polarised): 29 s on 16 vCPUs (AMD EPYC).", "Together these used 43 vCPU-minutes."]}}